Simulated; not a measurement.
{"formula": "BaY4Si5O17", "space_group": "P2_1/m", "property": "point defect", "of": {"defect": "O vacancy", "site": ["O", "2a", 0, 0, 0]}, "method": {"name": "r²SCAN supercell at one k-point, searched from several starting structures in PBEsol, corrected for its size, and set against HSE06's band edges", "program": "VASP 6.6.1, with our DFT code for the band edges and the permittivity, and pydefect 0.10.1 for the correction", "known_error": "Seven anion vacancies' levels were 0.6 eV from measured ones on average; formation energies were 0.5 eV off for Schottky and Frenkel pairs, nearly all in halides, and a like calculation of neutral oxygen vacancies was 0.8 eV off."}, "notes": ["The remaining notes are on the crystal's structure and ground state.", "The gap in r²SCAN is typically 20 to 30% too narrow, by our tests."], "caution": "Some of these results are doubtful; see the notes after them.", "structure": {"cell": {"a": 5.542, "b": 19.794, "c": 6.881, "beta": 106.65}, "sites": [["Ba", "2e", 0.2433, 0.25, 0.3107], ["Y", "4f", 0.3011, 0.0389, 0.6182], ["Y", "4f", 0.3523, 0.6584, 0.0185], ["Si", "2e", 0.0644, 0.25, 0.7807], ["Si", "4f", 0.1968, 0.0608, 0.0956], ["Si", "4f", 0.2284, 0.6358, 0.4927], ["O", "2a", 0, 0, 0], ["O", "2e", 0.3559, 0.25, 0.9186], ["O", "2e", 0.8665, 0.25, 0.9142], ["O", "4f", 0.0184, 0.1837, 0.6304], ["O", "4f", 0.0437, 0.1284, 0.1151], ["O", "4f", 0.1031, 0.5635, 0.5188], ["O", "4f", 0.3624, 0.6735, 0.703], ["O", "4f", 0.3696, 0.0732, 0.9412], ["O", "4f", 0.3741, 0.0342, 0.3131], ["O", "4f", 0.4194, 0.6295, 0.3516]], "relaxed_in": "r²SCAN", "starting_structure": "a calculated one from the Materials Project"}, "values": {"host_band_gap_eV": 6.64, "stable_charges": [2, 0], "further_charges_may_be_stable": true, "transition_levels": [{"charges": "+2/0", "above_valence_band_eV": 3.91, "below_conduction_band_eV": 2.73}], "formation_energy_with_fermi_level_at_valence_band_top_eV": {"+2": -6.7, "0": 1.11}, "formation_energy_with_fermi_level_in_mid_gap_eV": -0.06, "growth_for_these_energies": {"favours_the_defect": "most", "chemical_potentials_from_elements_at_0_K_eV": {"O": -4.66}, "in_equilibrium_with": ["elemental Si", "solid Y₂Si₂O₇ from the Materials Project", "solid Y₂SiO₅ from the Materials Project"]}, "opposite_growth": {"chemical_potentials_from_elements_at_0_K_eV": {"O": -1.1}, "in_equilibrium_with": ["O₂ gas at 1000 K and 1 bar"], "adds_to_formation_energy_eV": 3.56}}, "ground_state": {"method": "r²SCAN", "program": "our DFT code", "energy_above_hull_meV_per_atom": 0, "magnetic_order": "none"}, "notes_on_the_results": {"notes": ["Charges from +2 to 0 were calculated, in a supercell of 162 atoms whose images lie 10.0 Å apart. There, at one mean-value k-point, away from Γ, VASP relaxed ten defect structures with PBEsol, and then, with r²SCAN, the best at each charge that the defect held. A relaxation stops, often at its first step in the second functional, once it is predicted to gain under 4 meV more in the first or 8 meV in the second, and that gain is counted. One that runs out of steps may have up to 50 meV left. The size correction (after Kumagai and Oba) uses a static permittivity of 8.8 to 10.8 by axis. Of three sites it is on the one that is lowest at a charge of +2, by 2.52 and 3.56 eV in PBEsol. Its other charges were started only there, and on another site its levels may differ. Of the ten sites that O has, only three were calculated.", "Aligned by the mean electrostatic potential, HSE06's valence-band top lies 0.81 eV below r²SCAN's, and its conduction-band bottom 0.28 eV above r²SCAN's, whose gap is 5.56 eV with the supercell's settings. Unless it is said below, a deep level stays put while those edges move, so its depth changes by that edge's shift.", "The level (+2/0) takes more than one electron at once (negative U), and there the charge +1 lies 1.61 eV higher.", "At a charge of +2, its 2 nearest Si (at first 1.63 Å away) move about 0.9 Å outwards. At a charge of 0, its 2 nearest Si (at first 1.63 Å away) move about 0.35 Å inwards.", "No run was made at a negative charge, since the search stops where PBEsol shows no level of the defect's own for more electrons, so such a state isn't ruled out.", "With the Fermi level at the valence-band top, the formation energy is −1.19 eV at a charge of +1. By these runs that charge is never stable.", "O₂ is taken as no richer than at 1000 K and 1 bar, and all else is at 0 K. With the Fermi level less than 3.35 eV above the valence-band top its energy is below zero, so it would form until it had pushed the Fermi level back.", "HSE06 often makes so wide a gap too narrow, by a few tenths of an eV or, in the widest, by over 2 eV, so levels may lie further from one edge or both than is given, and one just inside the true gap may be missed. The edges' error also passes into the formation energies of charged states, and of those with a shallow or localised carrier."]}, "run_times": {"this_property": ["Our DFT code, r²SCAN single point (54 atoms, 12 k-points): 11 s on 16 vCPUs (AMD EPYC).", "Our DFT code, HSE06 single point with band energies (54 atoms, 10 k-points, bands at 2 k-points): 4.4 min on 32 vCPUs (AMD EPYC).", "Our DFT code, r²SCAN single point with band energies (54 atoms, 24 k-points, bands at 4 k-points): 20 s on 16 vCPUs (AMD EPYC).", "Our DFT code, r²SCAN DFPT Γ-point phonons, permittivity and Born charges with their ground state (54 atoms, 12 k-points, further k-points of its own for the field's response): 5.2 min on 16 vCPUs (AMD EPYC).", "pydefect, finite-size charge corrections, 8 runs: 2 to 4 s each on 4 vCPUs (Intel Xeon), summing to 27 s.", "Its runs, timed or not, include those on the perfect crystal, and any on an element, but not those behind its hull of competing phases."]}}